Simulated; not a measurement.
{"formula": "Er2O2Se", "space_group": "P-3m1", "property": "infrared spectrum", "method": {"name": "r²SCAN, from the harmonic vibrations at Γ and the Born charges", "program": "our DFT code", "known_error": "In our tests of r²SCAN on 200 measured infrared and Raman lines of 41 crystals, half of the frequencies were within 1.6% and nine in ten within 7%, soft ones worst, but no intensity was compared with a measurement; none of those tests used our PAW files with 4f in the core."}, "notes": ["By symmetry, the optical modes are 2A1g + 2Eg, seen in Raman spectra alone; and 2A2u + 2Eu, seen in infrared spectra alone.", "Only a few kinds of bond are examined in naming a mode's motion, so it may also stretch others.", "The lines are at their harmonic, transverse frequencies. Stability away from Γ wasn't calculated. Intensities are areas, averaged over directions and for a mole of the formula as it's written. A relative one has the largest as 100, and is null where symmetry forbids the line. Brackets give the direction of the field that is absorbed. Only the main shares of the kinetic energy are given.", "The remaining notes are on the crystal's structure and ground state.", "Er is calculated as trivalent, with its 4f electrons held in the core, so their moment and levels are left out. Its PAW file is pslibrary's, regenerated with an added f projector that was set by agreement with VASP.", "The gap in r²SCAN is usually too narrow, but the 4f levels that are left out, above all Pr's and Tb's, can really lie inside a wide gap, and make the real one narrower still."], "values": {"infrared_active_lines": 4, "strongest_line_cm-1": 364, "its_intensity_km_per_mol": 1869, "total_intensity_km_per_mol": 3367, "highest_polar_longitudinal_frequency_cm-1": 567, "lines": [{"frequency_cm-1": 106, "symmetry": "Eg", "relative_intensity": null, "raman_active": true, "kinetic_energy": "Er 98%"}, {"frequency_cm-1": 137, "symmetry": "Eu (⊥ c)", "relative_intensity": 11, "raman_active": false, "kinetic_energy": "Se 82%, Er 18%"}, {"frequency_cm-1": 178, "symmetry": "A2u (∥ c)", "relative_intensity": 16, "raman_active": false, "kinetic_energy": "Se 77%, Er 21%"}, {"frequency_cm-1": 193, "symmetry": "A1g", "relative_intensity": null, "raman_active": true, "kinetic_energy": "Er 99%"}, {"frequency_cm-1": 364, "symmetry": "Eu (⊥ c)", "relative_intensity": 100, "raman_active": false, "kinetic_energy": "O 92%", "motion": "stretches Er–O"}, {"frequency_cm-1": 431, "symmetry": "A2u (∥ c)", "relative_intensity": 54, "raman_active": false, "kinetic_energy": "O 92%", "motion": "stretches Er–O"}, {"frequency_cm-1": 440, "symmetry": "Eg", "relative_intensity": null, "raman_active": true, "kinetic_energy": "O 98%", "motion": "stretches Er–O"}, {"frequency_cm-1": 483, "symmetry": "A1g", "relative_intensity": null, "raman_active": true, "kinetic_energy": "O 99%", "motion": "stretches Er–O"}]}, "structure": {"cell": {"a": 3.779, "c": 6.724}, "sites": [["Er", "2d", "1/3", "2/3", 0.2918], ["O", "2d", "1/3", "2/3", 0.6253], ["Se", "1a", 0, 0, 0]], "relaxed_in": "r²SCAN", "starting_structure": "a measured one from the Crystallography Open Database"}, "ground_state": {"method": "r²SCAN", "program": "our DFT code", "energy_above_hull_meV_per_atom": 0, "magnetic_order_without_4f_moments": "none"}, "notes_on_the_results": {"notes": ["The Born charges, as means over directions and each element's atoms, are 3.78 for Er, −2.71 for O and −2.13 for Se.", "The remaining notes are on the crystal's structure and ground state.", "An estimate puts this formula's other structure higher. It rests on a stored DFT result in VASP's r²SCAN, shifted by a fit to the scale of our DFT code's r²SCAN. Only the shift depends on a structure that a learned potential relaxed."]}, "run_times": {"this_property": ["Our DFT code, r²SCAN DFPT Γ-point phonons, permittivity and Born charges with their ground state (5 atoms, 196 k-points, 256-point k-mesh for the field's response in a reduced basis, 864-point k-mesh for the sum of the electric susceptibility): 4.0 min on 4 vCPUs (Intel Xeon)."]}}